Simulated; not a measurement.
{"formula": "GeTe", "space_group": "R3m", "property": "relaxed structure and ground state", "method": {"name": "MS2", "program": "VASP 6.6.1", "in_general": "The crystal is relaxed with density functional theory in VASP, a plane-wave PAW code, using MS2, a meta-GGA functional, with spin. DFT starts from a learned potential's guess (PET-MAD or PET-OMat) where that lies near the starting structure, and from the starting structure too where the guess goes far. A few collinear magnetic orders are tried wherever a moment survives, and the relaxation keeps the starting symmetry unless such an order lowers it. All this is at 0 K, for perfectly ordered crystals, without zero-point energy, spin–orbit coupling, a Hubbard U or long-range dispersion forces. VASP gives the energies, forces and stresses, and our own optimiser moves the atoms and the cell, with the stress corrected for the finite cutoff. In our tests, runs on one structure settled in states up to 0.17 eV per atom apart, and volumes were up to 8% too small.", "caveats": ["Spin–orbit coupling, which is left out, may narrow or close this gap. In our tests on 257 tellurides, pooled over methods from PBE and r²SCAN to hybrids and G₀W₀, it took 0.2 eV off the gap in the median, and up to 0.6."]}, "structure": {"cell": {"a": 4.153, "c": 10.428}, "sites": [["Ge", "3a", 0, 0, 0], ["Te", "3a", 0, 0, 0.4765]], "relaxed_in": "MS2", "starting_structure": "a calculated one from the Materials Project", "before_relaxation": {"space_group": "R3m", "cell": {"a": 4.189, "c": 11.037}, "sites": [["Ge", "3a", 0, 0, 0], ["Te", "3a", 0, 0, 0.4634]]}}, "values": {"volume_Å3_per_atom": 25.96, "density_g_per_cm3": 6.4, "formation_energy_eV_per_atom": -0.06, "band_gap_eV": 0.35, "least_direct_gap_eV": 0.47, "magnetic_order": "none"}, "notes_on_the_results": {"notes": ["Relaxed GeTe: space group R3m, 2 atoms in the primitive cell, 25.96 Å³ per atom, 6.40 g/cm³", "Neighbours: Ge has 6 Te (3 at 2.82 and 3 at 3.11 Å). Te has 6 Ge (3 at 2.82 and 3 at 3.11 Å).", "Formation energy: −0.060 eV per atom, from Ge (space group Fd-3m) and trigonal Te (space group P3_121).", "Magnetism: no moments survive from a start with parallel spins.", "Band gap (MS2): 0.35 eV, indirect, from a point near k = (0.18, 0, 0.7) to the zone-boundary point k = (0.5, 0, 0.5). The least direct gap is 0.47 eV, at the zone-boundary point k = (0.5, 0, 0.5). Spin–orbit coupling, which is left out, may narrow or close this gap. In our tests on 257 tellurides, pooled over methods from PBE and r²SCAN to hybrids and G₀W₀, it took 0.2 eV off the gap in the median, and up to 0.6. Here k is in the reciprocal axes of the conventional cell."]}, "run_times": {"this_calculation": ["VASP, MS2 single point (2 atoms, 108 k-points, spin-polarised, light settings): 43 s on 4 vCPUs (Intel Xeon).", "The learned potential PET-OMat, finite-difference Hessian to precondition DFT's relaxation, 3 runs (2 atoms): 8 to 13 s each on 4 vCPUs (AMD EPYC), summing to 33 s.", "VASP, MS2 relaxation, 3 runs (2 atoms): from 3.9 min (6×6×6 k-mesh, 4 steps) to 4.1 min (7×7×7 k-mesh, 4 steps) on 4 vCPUs, summing to 12 min.", "VASP, MS2 single point with band energies (2 atoms, 7×7×7 k-mesh, bands at 312 k-points): 6.5 min on 4 vCPUs (Intel Xeon).", "Together these used 79 vCPU-minutes."]}}